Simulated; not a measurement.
{"formula": "PdF3", "space_group": "Pnma", "property": "magnetic moments under pressure", "method": {"name": "r²SCAN, from cells of slightly less and more volume with the shape and atoms relaxed, at 0 K", "program": "dft", "known_error": "In our tests of r²SCAN on three strongly magnetic metals, the net moment's fall with pressure was within 12% of the measured one in two of them, but three times too small in YFe₂, and in 29 crystals whose d ln m/d ln V was 1 or more, another meta-GGA found no magnetic order in half, and typically differed by a factor of two in the rest."}, "notes": ["The remaining notes are on the crystal's structure and ground state.", "Without a U, r²SCAN can turn an insulating oxide or halide with moments into a metal.", "r²SCAN can give a metal moments that are too large, or that the real one lacks, and can choose the wrong order."], "caution": "Some of these results are doubtful; see the notes after them.", "values": {"hydrostatic_bulk_modulus_GPa": 38.6}, "structure": {"cell": {"a": 5.515, "b": 7.572, "c": 5.12}, "sites": [["Pd", "4a", 0, 0, 0], ["F", "4c", 0.0359, 0.25, 0.1318], ["F", "8d", 0.1868, 0.0642, 0.6763]], "relaxed_in": "r²SCAN", "starting_structure": "a calculated one from the Alexandria database"}, "ground_state": {"method": "r²SCAN", "program": "dft", "energy_above_hull_meV_per_atom": 27, "magnetic_order": "ferromagnetic"}, "notes_on_the_results": {"notes": ["With 2% less and more volume (steps of 0.02 in ln V), and the shape and atoms relaxed, in the same magnetic order, the pressure changes by +0.80 and −0.74 GPa, which is a bulk modulus of 38.6 GPa. Each 1% of volume changes a by 0.10%, b by 0.29% and c by 0.61%.", "The integral of the spin density's size, which is 0.26 μB per atom, changes by +0.05% when squeezed and by −0.07% when stretched, so d ln m/d ln V is −0.03. The net moment doesn't change.", "A small strain leads to a lower energy, so the structure may be unstable, and these results are for it with its symmetry kept.", "The remaining notes are on the crystal's structure and ground state.", "The crystal lies 27 meV per atom above another structure of this formula, one from our own calculations in space group R-3.", "Another structure of this formula, one from the Materials Project in space group R-3c, lies 8 meV per atom below the crystal."]}, "run_times": {"this_property": ["r²SCAN relaxation in a fixed cell, 8 runs (16 atoms, 420 k-points, spin-polarised): from 33 s (2 steps) to 61 s (3 steps) on 16 vCPUs (Intel Xeon), summing to 6.2 min."]}}